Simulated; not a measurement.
{"series": "Ions by the loss of H from SiH₄₋ₙ(NHtBu)ₙ, in the gas", "what_changes": "the number of H ligands that NHtBu replaces, n", "about": "These values are gathered from the members' own records, and the series may have further members that aren't given here. A pair of members is compared in the methods that have both. The methods disagree on it if two put it in opposite orders, each by more than any stated margin, and it's otherwise too close to tell if one is within that margin. Signs are counted likewise. A percentage is null where the mean size is within the margin. Agreement between methods doesn't show that they're right.", "quantities": [{"quantity": "the threshold at 0 K of dissociative attachment, with the electron on what is lost, in eV", "methods_and_checks": ["A threshold is the least energy that an electron has to bring for the parts at rest, with no barrier or resonance calculated, and a negative one means that the step gives out energy. Single points in PySCF, in a triple-zeta basis with diffuse functions (quadruple zeta for CCSD(T)), on ωB97X-D3(BJ) structures, with a shared spin–orbit shift and, unless the value is vertical, zero-point energy. A member may never have been made. Each ion has the lowest form that any start reached. Other isomers weren't searched for, and may lie lower. Thresholds of attachment aren't checked against measurements."], "members": [{"member": "e⁻ + SiH4 → SiH3 + H⁻", "ωB97M-V": 3.16, "PBE0-D3(BJ)": 3.12, "r²SCAN-D4": 3.03, "B2GP-PLYP-D3(BJ)": 3.31, "CCSD(T)": 3.17}, {"member": "e⁻ + SiH3(NHtBu) → SiH2(NHtBu) + H⁻", "ωB97M-V": 3.09, "PBE0-D3(BJ)": 3.02, "r²SCAN-D4": 2.93, "B2GP-PLYP-D3(BJ)": 3.23, "CCSD(T)": 3.11}, {"member": "e⁻ + SiH2(NHtBu)2 → SiH(NHtBu)2 + H⁻", "ωB97M-V": 3.26, "PBE0-D3(BJ)": 3.17, "r²SCAN-D4": 3.08, "B2GP-PLYP-D3(BJ)": 3.38}], "agreement": {"margin": 0.05, "all methods": {"on_each_member's_sign": {"agree": 3, "disagree": 0}, "on_each_pair's_order": {"agree": 2, "disagree": 0, "too_close_to_tell": 1}}, "PBE0-D3(BJ) against ωB97M-V": {"on_each_member's_sign": {"agree": 3, "disagree": 0}, "on_each_pair's_order": {"agree": 2, "disagree": 0, "too_close_to_tell": 1}, "mean_difference": -0.0667, "mean_absolute_difference_as_percent_of_the_mean_size": 2.1, "mean_absolute_difference_in_changes_between_members_as_percent_of_their_mean_size": 29.4}, "r²SCAN-D4 against ωB97M-V": {"on_each_member's_sign": {"agree": 3, "disagree": 0}, "on_each_pair's_order": {"agree": 2, "disagree": 0, "too_close_to_tell": 1}, "mean_difference": -0.157, "mean_absolute_difference_as_percent_of_the_mean_size": 4.9, "mean_absolute_difference_in_changes_between_members_as_percent_of_their_mean_size": 29.4}, "B2GP-PLYP-D3(BJ) against ωB97M-V": {"on_each_member's_sign": {"agree": 3, "disagree": 0}, "on_each_pair's_order": {"agree": 3, "disagree": 0}, "mean_difference": 0.137, "mean_absolute_difference_as_percent_of_the_mean_size": 4.3, "mean_absolute_difference_in_changes_between_members_as_percent_of_their_mean_size": 17.6}, "CCSD(T) against ωB97M-V": {"on_each_member's_sign": {"agree": 2, "disagree": 0}, "on_each_pair's_order": {"agree": 1, "disagree": 0}, "mean_difference": 0.015, "mean_absolute_difference_as_percent_of_the_mean_size": 0.5, "mean_absolute_difference_in_changes_between_members_as_percent_of_their_mean_size": 14.3}}}, {"quantity": "the threshold at 0 K of dissociative ionisation, in eV", "methods_and_checks": ["A threshold is the least energy that an electron has to bring for the parts at rest, with no barrier or resonance calculated, and a negative one means that the step gives out energy. Single points in PySCF, in a triple-zeta basis with diffuse functions (quadruple zeta for CCSD(T)), on ωB97X-D3(BJ) structures, with a shared spin–orbit shift and, unless the value is vertical, zero-point energy. A member may never have been made. Each ion has the lowest form that any start reached. Other isomers weren't searched for, and may lie lower. The check that follows covers only the members that are marked as within it. On 16 measured thresholds of dissociative ionisation (of halomethanes, three hydrides and three carbonyls), ωB97M-V is off by a mean of 0.25 eV (2.1%), which passes the limit of 3% that was set beforehand, as do its trends."], "members": [{"member": "e⁻ + SiH4 → SiH3⁺ + H + 2 e⁻", "ωB97M-V": 11.89, "PBE0-D3(BJ)": 11.93, "r²SCAN-D4": 12.05, "B2GP-PLYP-D3(BJ)": 11.83, "CCSD(T)": 11.99}, {"member": "e⁻ + SiH3(NHtBu) → SiH2(NHtBu)⁺ + H + 2 e⁻", "ωB97M-V": 9.95, "PBE0-D3(BJ)": 9.89, "r²SCAN-D4": 9.94, "B2GP-PLYP-D3(BJ)": 9.86, "CCSD(T)": 10.01}, {"member": "e⁻ + SiH2(NHtBu)2 → SiH(NHtBu)2⁺ + H + 2 e⁻", "ωB97M-V": 9.12, "PBE0-D3(BJ)": 9.0, "r²SCAN-D4": 9.04, "B2GP-PLYP-D3(BJ)": 9.0}], "agreement": {"margin": 0.05, "all methods": {"on_each_member's_sign": {"agree": 3, "disagree": 0}, "on_each_pair's_order": {"agree": 3, "disagree": 0}}, "PBE0-D3(BJ) against ωB97M-V": {"on_each_member's_sign": {"agree": 3, "disagree": 0}, "on_each_pair's_order": {"agree": 3, "disagree": 0}, "mean_difference": -0.0467, "mean_absolute_difference_as_percent_of_the_mean_size": 0.7, "mean_absolute_difference_in_changes_between_members_as_percent_of_their_mean_size": 5.8}, "r²SCAN-D4 against ωB97M-V": {"on_each_member's_sign": {"agree": 3, "disagree": 0}, "on_each_pair's_order": {"agree": 3, "disagree": 0}, "mean_difference": 0.0233, "mean_absolute_difference_as_percent_of_the_mean_size": 0.8, "mean_absolute_difference_in_changes_between_members_as_percent_of_their_mean_size": 8.7}, "B2GP-PLYP-D3(BJ) against ωB97M-V": {"on_each_member's_sign": {"agree": 3, "disagree": 0}, "on_each_pair's_order": {"agree": 3, "disagree": 0}, "mean_difference": -0.09, "mean_absolute_difference_as_percent_of_the_mean_size": 0.9, "mean_absolute_difference_in_changes_between_members_as_percent_of_their_mean_size": 2.2}, "CCSD(T) against ωB97M-V": {"on_each_member's_sign": {"agree": 2, "disagree": 0}, "on_each_pair's_order": {"agree": 1, "disagree": 0}, "mean_difference": 0.08, "mean_absolute_difference_as_percent_of_the_mean_size": 0.7, "mean_absolute_difference_in_changes_between_members_as_percent_of_their_mean_size": 2.1}}}, {"quantity": "the threshold at 0 K of dissociative attachment, with the electron on what remains, in eV", "methods_and_checks": ["A threshold is the least energy that an electron has to bring for the parts at rest, with no barrier or resonance calculated, and a negative one means that the step gives out energy. Single points in PySCF, in a triple-zeta basis with diffuse functions (quadruple zeta for CCSD(T)), on ωB97X-D3(BJ) structures, with a shared spin–orbit shift and, unless the value is vertical, zero-point energy. A member may never have been made. Each ion has the lowest form that any start reached. Other isomers weren't searched for, and may lie lower. Thresholds of attachment aren't checked against measurements."], "members": [{"member": "e⁻ + SiH4 → SiH3⁻ + H", "ωB97M-V": 2.47, "PBE0-D3(BJ)": 2.39, "r²SCAN-D4": 2.44, "B2GP-PLYP-D3(BJ)": 2.57, "CCSD(T)": 2.52}, {"member": "e⁻ + SiH3(NHtBu) → SiH2(NHtBu)⁻ + H", "ωB97M-V": 2.68, "PBE0-D3(BJ)": 2.62, "r²SCAN-D4": 2.66, "B2GP-PLYP-D3(BJ)": 2.76, "CCSD(T)": 2.7}, {"member": "e⁻ + SiH2(NHtBu)2 → SiH(NHtBu)2⁻ + H", "ωB97M-V": 2.92, "PBE0-D3(BJ)": 2.86, "r²SCAN-D4": 2.89, "B2GP-PLYP-D3(BJ)": 2.97}], "agreement": {"margin": 0.05, "all methods": {"on_each_member's_sign": {"agree": 3, "disagree": 0}, "on_each_pair's_order": {"agree": 3, "disagree": 0}}, "PBE0-D3(BJ) against ωB97M-V": {"on_each_member's_sign": {"agree": 3, "disagree": 0}, "on_each_pair's_order": {"agree": 3, "disagree": 0}, "mean_difference": -0.0667, "mean_absolute_difference_as_percent_of_the_mean_size": 2.5, "mean_absolute_difference_in_changes_between_members_as_percent_of_their_mean_size": 4.4}, "r²SCAN-D4 against ωB97M-V": {"on_each_member's_sign": {"agree": 3, "disagree": 0}, "on_each_pair's_order": {"agree": 3, "disagree": 0}, "mean_difference": -0.0267, "mean_absolute_difference_as_percent_of_the_mean_size": 1.0, "mean_absolute_difference_in_changes_between_members_as_percent_of_their_mean_size": 2.2}, "B2GP-PLYP-D3(BJ) against ωB97M-V": {"on_each_member's_sign": {"agree": 3, "disagree": 0}, "on_each_pair's_order": {"agree": 3, "disagree": 0}, "mean_difference": 0.0767, "mean_absolute_difference_as_percent_of_the_mean_size": 2.9, "mean_absolute_difference_in_changes_between_members_as_percent_of_their_mean_size": 11.1}, "CCSD(T) against ωB97M-V": {"on_each_member's_sign": {"agree": 2, "disagree": 0}, "on_each_pair's_order": {"agree": 1, "disagree": 0}, "mean_difference": 0.035, "mean_absolute_difference_as_percent_of_the_mean_size": 1.4, "mean_absolute_difference_in_changes_between_members_as_percent_of_their_mean_size": 14.3}}}]}